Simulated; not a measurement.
{"formula": "V12Si3As", "space_group": "Pmmm", "property": "electric field gradients and quadrupole couplings", "method": {"name": "r²SCAN", "program": "dft", "known_error": "In our tests on 74 crystals, none a known magnet or with a U, 83 quadrupole couplings lay typically 10% from the measured ones, but small ones can be far off, and in four salts with nearly degenerate d orbitals Fe's Mössbauer splittings were mostly 1.6 to 3 times too large."}, "notes": ["The gradients are for atoms at rest. Vzz is the tensor's principal value of largest size. A coupling is the size of eQVzz/h, for the isotope's tabulated quadrupole moment Q (Stone, IAEA, INDC(NDS)-0833, 2021). A site's number counts its element's sites in the structure's order.", "The gradients are those of the magnetic state, whose order, uneven filling of the orbitals or slight distortion can give a site a gradient or an asymmetry that the structure's symmetry forbids. Where it makes a site's atoms differ, the largest is given. An NQR line leaves out the hyperfine field of that order, which would split it."], "caution": "Some of these results are doubtful; see the notes after them.", "structure": {"cell": {"a": 4.688, "b": 4.688, "c": 9.36}, "sites": [["V", "2i", 0.251, 0, 0], ["V", "2j", 0.2433, 0, 0.5], ["V", "2r", 0, 0.5, 0.1254], ["V", "2r", 0, 0.5, 0.372], ["V", "4v", 0.5, 0.2462, 0.2473], ["Si", "1f", 0.5, 0.5, 0], ["Si", "2q", 0, 0, 0.2498], ["As", "1h", 0.5, 0.5, 0.5]], "relaxed_in": "r²SCAN", "starting_structure": "a guess, made by putting other elements into another crystal's structure, and relaxing or resizing it with learned potentials"}, "values": {"sites": {"V1": {"Vzz_1e21_V_per_m2": 2.24, "asymmetry": 0.48, "isotope": "51V", "quadrupole_coupling_size_MHz": 2.82, "highest_NQR_line_MHz": 0.589}, "V2": {"Vzz_1e21_V_per_m2": -2.61, "asymmetry": 0.02, "isotope": "51V", "quadrupole_coupling_size_MHz": 3.28, "highest_NQR_line_MHz": 0.703}, "V3": {"Vzz_1e21_V_per_m2": 3.1, "asymmetry": 0.19, "isotope": "51V", "quadrupole_coupling_size_MHz": 3.9, "highest_NQR_line_MHz": 0.832}, "V4": {"Vzz_1e21_V_per_m2": -2.62, "asymmetry": 0.21, "isotope": "51V", "quadrupole_coupling_size_MHz": 3.29, "highest_NQR_line_MHz": 0.702}, "V5": {"Vzz_1e21_V_per_m2": -1.99, "asymmetry": 0.98, "isotope": "51V", "quadrupole_coupling_size_MHz": 2.5, "highest_NQR_line_MHz": 0.481}, "Si1": {"Vzz_1e21_V_per_m2": -0.31, "asymmetry": 0.28}, "Si2": {"Vzz_1e21_V_per_m2": -0.05, "asymmetry": 0.71}, "As": {"Vzz_1e21_V_per_m2": 0.67, "asymmetry": 0.17, "Vzz_axis": "along c", "isotope": "75As", "quadrupole_coupling_size_MHz": 5.03, "highest_NQR_line_MHz": 2.53}}}, "ground_state": {"method": "r²SCAN", "program": "dft", "energy_above_hull_meV_per_atom": 1, "magnetic_order": "ferromagnetic", "kind_of_order_is_decided_in_this_method": false}, "notes_on_the_results": {"notes": ["By Löwdin's projections, As's p orbital along the axis of Vzz holds 1.31 electrons, and the two across it 1.31 each on average. These counts move charge from anions to cations, so they compare only between sites with like neighbours, and to about 0.03 electron. In our tests an imbalance of under 0.2 electron followed the gradient poorly.", "At V1, V2, V3, V4, V5, Si1 and Si2, a coarser mesh of k-points may change the gradient by up to a quarter, or by 0.04 × 10²¹ V/m² where it is small.", "Where the asymmetry is near 1, Vzz's sign and axis say little.", "The remaining notes are on the crystal's structure and ground state.", "The magnetic order is undecided, since the lowest states are too close to rank with confidence. DFT often gives a metal weak moments that the real one lacks, so this one's may not be real."]}, "run_times": {"this_property": ["r²SCAN single point with electric field gradients, 2 runs (16 atoms, spin-polarised): 43 s (448 k-points) and 75 s (900 k-points) on 16 vCPUs (AMD EPYC).", "r²SCAN single point (16 atoms, 448 k-points, spin-polarised): 52 s on 16 vCPUs (AMD EPYC).", "Together these used 45 vCPU-minutes."]}}